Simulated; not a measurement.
{"formula": "HoIr", "space_group": "Pm-3m", "property": "relaxed structure and ground state", "method": {"name": "r²SCAN+D4", "program": "our DFT code", "in_general": "The crystal is relaxed with density functional theory in our DFT code, a plane-wave PAW code, using r²SCAN+D4, with spin. That is r²SCAN, a meta-GGA functional, with the D4 correction for dispersion forces. DFT starts from a learned potential's guess (PET-MAD or PET-OMat) where that lies near the starting structure, and from the starting structure too where the guess goes far. A few collinear magnetic orders are tried wherever a moment survives, and the relaxation keeps the starting symmetry unless such an order lowers it. All this is at 0 K, for perfectly ordered crystals, without zero-point energy, spin–orbit coupling or a Hubbard U. D4 adds an attraction between pairs of atoms, whose strength goes by their elements, their numbers of neighbours and their estimated charges, and a term for triples. For many elements the pairs' strength can change abruptly with the number of neighbours, which put steps of up to 40 meV per atom in the energies of their measured crystals as we scaled the cells. Such steps turned up with Be, Na, Mg, K, Ca, Cr, Mn, Fe, Co, Ni, Rb, Sr, Tc, Ru, Pd, In, Sn, Cs, Ba, Eu, Re, Os, Tl and Pb, though seldom with some of them. Smaller ones, of up to about 7 meV per atom, also turned up with some of the other elements, most often Mo and W.", "caveats": ["Holding 4f in the core leaves false steps in formation energy. Beyond La's own error against measurement, our sesquioxides in plain r²SCAN are bound too weakly by 0.4 eV for each Pr, 0.25 for Nd and 0.1 for Sm, and too strongly by up to 0.1 for Tb to Er and 0.2 for Tm.", "The steps are smaller in alloys. The energy above competing phases mostly cancels these steps. A frozen 4f shell overstates the lanthanides' contraction. In our r²SCAN tests against measured cells, insulators' volumes were typically 2% too large with Pr or Nd and 1 to 2% too small with Dy to Tm, against 0.5% too large with Y, La or Lu.", "Our PAW files hold the 4f electrons of Ho in the core, as those of a trivalent ion, so its 4f moments and levels are left out unless a method treats that shell by name."]}, "notes": ["Ho is calculated as trivalent, with its 4f electrons held in the core, so their moment and levels are left out. Its PAW file is pslibrary's, regenerated by Quantum ESPRESSO 7.5's atomic code with an added f projector that was set by agreement with VASP.", "Holding 4f in the core leaves false steps in formation energy. Beyond La's own error against measurement, our sesquioxides in plain r²SCAN are bound too weakly by 0.4 eV for each Pr, 0.25 for Nd and 0.1 for Sm, and too strongly by up to 0.1 for Tb to Er and 0.2 for Tm. Gd's and Lu's, with 4f in the valence, are 0.15 and 0.2 too weak on that scale. The steps are smaller in alloys. The energy above competing phases mostly cancels these steps. A frozen 4f shell overstates the lanthanides' contraction. In our r²SCAN tests against measured cells, insulators' volumes were typically 2% too large with Pr or Nd and 1 to 2% too small with Dy to Tm, against 0.5% too large with Y, La or Lu."], "values": {"volume_Å3_per_atom": 19.23, "density_g_per_cm3": 15.42, "formation_energy_eV_per_atom": -0.964, "band_gap_eV": 0.0, "magnetic_order_without_4f_moments": "antiferromagnetic", "net_spin_moment_without_4f_moments_μB_per_formula_unit": 0.0, "largest_atomic_spin_moment_without_4f_moments_μB": 0.18}, "structure": {"cell": {"a": 3.375}, "sites": [["Ho", "1a", 0, 0, 0], ["Ir", "1b", 0.5, 0.5, 0.5]], "relaxed_in": "r²SCAN+D4", "starting_structure": "a measured one from the Crystallography Open Database", "before_relaxation": {"space_group": "Pm-3m", "cell": {"a": 3.383}, "sites": [["Ho", "1a", 0, 0, 0], ["Ir", "1b", 0.5, 0.5, 0.5]]}}, "measured": ["Measured at an unlisted temperature: a = 3.383 Å (Acta Crystallographica 18, 837, 1965; COD 2310186). The relaxed volume is 0.7% smaller."], "notes_on_the_results": {"notes": ["Relaxed HoIr: space group Pm-3m, 2 atoms in the primitive cell, 19.23 Å³ per atom, 15.42 g/cm³", "Neighbours: Ho has 8 Ir at 2.92 Å and 6 Ho at 3.38 Å. Ir has 8 Ho at 2.92 Å and 6 Ir at 3.38 Å.", "Formation energy: −0.964 eV per atom, from hcp Ho (space group P6_3/mmc, with weak ferromagnetic 5d moments in r²SCAN+D4) and fcc Ir (space group Fm-3m).", "Magnetism: undecided, since the lowest states are too close to rank with confidence. The results here are for one of them, which is antiferromagnetic, with no net moment. Spins are opposed in 1/3 of the Ir–Ir pairs at 3.38 Å and in 2/3 at 4.77 Å. The spins form alternating (100) layers, 3.4 Å apart. The moments within atomic spheres, whose radii are about 0.4 of each atom's shortest bond and so grow with it, are Ir ±0.18 μB. DFT often gives a metal weak moments that the real one lacks, so these may not be real. Ho's 4f moment is left out, since its 4f electrons are held in the core.", "This is the lowest state found from five collinear starts. On the structure relaxed from parallel spins, rougher runs with fewer k-points give the states these energies in meV per Ir, by the share of Ir–Ir pairs that are opposed: this order (1/3 at 3.38 Å), −0.9; parallel, 0; no moments, +6.6. With each relaxed and with the full k-points, this state lies 2.8 meV per Ir below parallel spins.", "This order strains the crystal by up to 1.0%, which is averaged out in the structure above.", "Band gap (r²SCAN+D4): none, as the valence and conduction bands overlap, by at least 0.43 eV. The density of states at the Fermi level, averaged over about 0.1 eV, is 0.28 per eV per atom."]}, "run_times": {"this_calculation": ["Our DFT code, r²SCAN+D4 single point, 8 runs: from 3 s (2 atoms, 256 k-points, spin-polarised) to 8 s (4 atoms, 1,024 k-points, spin-polarised, light settings) on 4 vCPUs (AMD EPYC), summing to 41 s.", "Our DFT code, r²SCAN+D4 relaxation, 4 runs (spin-polarised): from 8 s (2 atoms, 2,916 k-points, 4 steps) to 13 s (4 atoms, 486 k-points, 8 steps) on 4 vCPUs (AMD EPYC), summing to 41 s.", "Our DFT code, r²SCAN+D4 relaxation (4 atoms, 2,744 k-points, spin-polarised, 5 steps): 11 s on 16 vCPUs (AMD EPYC).", "Our DFT code, r²SCAN+D4 single point (4 atoms, 686 k-points, spin-polarised, light settings): 7 s on 4 vCPUs (AMD EPYC).", "Our DFT code, r²SCAN+D4 single point with band energies, 2 runs (4 atoms, 2,744 k-points, spin-polarised): 12 s (bands at 812 k-points) and 23 s (bands at 270 k-points) on 16 vCPUs.", "Our DFT code, r²SCAN+D4 single point with band energies, 2 runs (4 atoms, 2,744 k-points, spin-polarised): 18 s (bands at 58 k-points) and 19 s (bands at 30 k-points) on 4 vCPUs (AMD EPYC).", "Together these used 21 vCPU-minutes."]}}